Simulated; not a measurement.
{"film": "Mo3Si", "face": "Mo₃Si(110)", "precursor": "Mo(C6H6)2", "co_reactants": ["Si2Cl6", "H2"], "abbreviations": {"C6H6": "benzene, C6H6"}, "about": "A calculated cycle of thermal atomic layer deposition (ALD), in growth on one face of the film itself, so it says nothing of nucleation on another material. Its values are calculated, and use a measurement only where they say so. The precursor and the process may never have been tried, and volatility wasn't calculated. * marks an adsorbed species, (g) a gas and (s) a solid. Formulas show which atoms are joined, and no multiple bonds.", "caveat": "In rev-vdW-DF2's tests of this slab with Cl, CO and an adatom, a finer k-mesh than the energies' moved an energy of adsorption by up to 0.008 eV (0.5%), a wider cell (where the site was the same) by 0.005 eV (0.3%), and more held layers by 0.05 eV (3.1%), where the percentages are of those energies' mean size.", "series": ["Thermal ALD on Mo₃Si(110) with Si2Cl6 and then H2, in which the metal's precursor changes", "Thermal ALD on Mo₃Si(110) from Mo(C6H6)2, in which the co-reactant changes", "Thermal ALD from Mo(C6H6)2 and Si2Cl6 and then H2, in which the film or its face changes"], "conditions": "Mo(C6H6)2 at 10 Pa for 2 s, then Si2Cl6 at 100 Pa for 10 s, then H2 at 100 Pa for 10 s, each followed by 5 s in vacuum.", "method": {"slab": "The slab was cut from the crystal at rev-vdW-DF2's lattice (a = 4.891 Å), and is 6.7 Å thick, with its lowest 44% of atoms held and Si outermost. In rev-vdW-DF2 it had the lowest surface energy of 15 endings of 5 low-index faces that aren't polar, each in its smallest cell, at chemical potentials midway between those of the film's equilibria with its two neighbouring solids.", "dft": "Plane-wave PAW DFT in our DFT code. Each adsorbed fragment and each step was calculated alone on a slab about 11 to 14 Å wide. Learned potentials proposed poses and paths, and rev-vdW-DF2 gave the structures and the adsorbates' harmonic vibrations. r²SCAN+rVV10, optB88-vdW and RPBE are single points on those. optB88-vdW is close kin to rev-vdW-DF2, so their agreement shows little. RPBE has no dispersion, and can leave a molecule unbound on those structures, which acts as a false barrier to its landing, so its kinetics means little for bulky precursors.", "network": "The steps were listed by rule: the loss of each ligand, the scissions of small fragments, chosen transfers of H and of ligands, and the ways to volatile products. A step outside that list may be faster. A metal complex or silane that any of our cycles doses is taken only in the pose in which it lands, even where a step makes it on the face. Some have a form that is lower by 0.2 to about 2 eV, so such a step can be far too slow. A larger ligand breaks down only by the one or two routes that a rough search with the learned potential PET-MAD found easiest, and takes H in one order. That choice matters: for one Ru precursor, adding other cycles' carbon fragments cut the growth 7 to 600 times, and the precursor's own deposition thousands of times.", "rates": "Harmonic transition-state theory, on the adsorbates' own modes less a saddle's lowest, with those under 50 cm⁻¹ raised to that, and ideal gases with their full entropy. There's no tunnelling, and equivalent paths count once. Diffusion and a molecule's landing in its adsorbed state are assumed to have no barrier. An atom joins or leaves a solid, with no barrier, as a bare adatom. On a flat face a lone one usually lies well above the solid, so the last ligand may leave more easily at a real step or island. A metal atom can also do so with one of the face's O, as at a kink, and in a further run with one halogen. Either can give etching, which may or may not be real. Where DFT's layers of a compound film's own elements, or of Al or Zn, gather into islands, atoms also pass straight between those and the solids, which can speed etching as well as growth, though a step's values are a lone adatom's. Other atoms first have to leave theirs.", "simulation": "Our own mean-field rate equations, with 15 sites a nm² and nothing fitted to measurements, ran from the clean face for up to 100 cycles. Residues can go on building up for thousands, so even a growth that isn't marked as still changing may later fall, or stop. By-products never return, one with a metal, Si or B but no C or H leaves no faster than its vapour pressure in that functional allows (where it isn't also a reactant, and the calculated solids and 100 Pa of O2 can make it up; RPBE's is often many powers of ten above the others', and can give false etching), and the face keeps its structure. In a cycle, residues stay on top and block the face, and a solid that their chemical potentials favour is only noted. The precursor was also run by itself, on the steps that all its cycles on this face share, and once more with its metal's carbides, nitrides, oxides and phosphides free to grow and one atomic layer of the film within reach. Any carbon of its own can also become graphite, with no barrier, in a third such run, and in no other. In those three its own O, and its N except on a nitride, are crowded as its other fragments are. No other solid has a surface of its own, so the model can miss the growth of an oxide that ends a real window. The cycles ended sooner only where they repeated exactly, or were very slow to integrate. Any others are marked as still changing if their deposit varied by over 5% plus 0.005 atoms a nm² in the last 30, unless they swing. A swing's mean can depend on the time steps. The metal and each calculated compound of the film's two elements can grow, with no barrier to nucleation or to mixing, though a bare metal atom reaches a compound only through its pure solid, and one atomic layer of the earlier film can react in each cycle, or in the whole of a reactant's run by itself. Many windows rest on that depth. Si or B that nothing takes up stays adsorbed, so its dose limits itself by assumption. Bare foreign adatoms that are under 1e-20 a site name no solid, unless the face also holds islands of them, or bare carbon chains.", "crowding": "A fragment's binding weakens as in DFT's layers of it, or of one with the same two or more atoms other than H, and steeply beyond the densest, which a small cell can make too sharp for a large ligand. Any other, and NH3, is raised by the layer's spreading pressure times its van der Waals footprint, and if it's volatile by at most its binding. Any attraction in DFT's layers is left out, unless single atoms gather into islands. A gas with a calculated vapour pressure counts as volatile above 1e-4 Pa, a sharp switch that can itself start or stop the growth. Only this cycle's own layers lend their curves, so another cycle on this face may crowd the same fragment differently. A molecule that may lie on top of the layer takes almost no room, so one that evaporates slowly can pile up past a layer. A metal complex's saddle is raised as its reactants are, and any other by the mean of its two sides. There are no hydrogen bonds between unlike species, so NH3 and H2O are hindered too much. In 5678 of our rev-vdW-DF2 calculations of a fragment or a saddle in a layer of another, made after this rule was chosen, the mean rise was 0.52 eV, and 0.80 eV by this rule, whose mean error was 0.50 eV (77% of the rises' mean size). 40% of those layers were of O, CO, Cl or F, and 75% on pure metals. A full layer can jam, since a step's products need their whole size in it, which can give a false lack of growth. Growth can be very sensitive to those sizes: making one residue 7% smaller cut one cycle's a hundredfold, and giving fragments that differ only in H their own sizes, in place of one, moved some onsets by over 200 K, in several functionals alike. The model also assumes that H crowds only H, that bare metal atoms crowd only each other, that a co-reactant's own O, N, halogen, Si, B, Al or Zn species crowd only each other (but for O beside a halide or oxide precursor), and that all the rest crowd each other. In DFT's layers those groups do crowd each other. The assumption stands in for a real layer's defects and for reactions on top of it, so the groups' amounts can add up to more than a real face holds. One further run has a single group. Where a layer was calculated in two cells, and its lone fragment binds more strongly in the wider one than in the narrower, that gain is left out, as is any smaller repulsion."}, "checks_against_measurements": ["This model missed our pass mark against published processes (70% of each outcome right, and temperatures within 50 K, better than guessing their median and 75% in order). So did an earlier version, whose cases guided its changes. It ran at its own doses, on flat faces, and is fitted to no case, but wasn't built blind to any. Growth counted, self-limited or not, at any temperature that the paper tried, unless one foreign solid stayed favoured. The figures are rev-vdW-DF2's. Its new cases are too few for a pass. Of 6 processes that grew the metal, it grew it in 3, but all of those are just old cases with one more dose. In 6 that grew an oxide or a nitride, it grew no metal, but nothing else either. For 7 precursors, its temperatures of decomposition were a mean 219 K from the published ones (42% of the absolute temperature; +162 K with its sign), or 120 K (23%; +40 K) if their carbon can become graphite, against 85 K for guessing their median. Many of the published ones are only upper bounds, and one is disputed. On the old cases, which are no test of the changes, it grew the metal in 19 of the 24 that did (RPBE in 4, and rev-vdW-DF2 in 2 if every adsorbate crowds every other), and wrongly in 3 of the 11 that didn't. It was off by 78 K (16%; +58 K) in 18 lowest reported temperatures of growth, against 47 K for guessing, and by 267 K (50%; +255 K) in 8 of decomposition, or 126 K (24%; +37 K) with graphite, against 86 K. Temperatures outside 50 to 650 °C count as those ends, and without graphite 9 of the 15 precursors didn't decompose below 650 °C. Most of the processes that grew the metal burn the ligands of Ru, Rh or Ir, and none confirms the model's growth from a chloride, or of a silicide or an aluminide.", "Against the tabulated enthalpies of 26 whole reactions of 12 precursors (halides, carbonyls and RuO₄), for each molecule of precursor, the mean absolute error was 1.57 eV (47% of the mean size) in rev-vdW-DF2, 1.59 (47%) in r²SCAN+rVV10, 1.94 (57%) in optB88-vdW and 1.76 (52%) in RPBE. Every one was too far uphill in every method, so the methods' spread doesn't show this error. VASP repeated three of them in all but RPBE, and was a further 0.05 to 0.36 eV uphill (2% to 13% of the error). In rev-vdW-DF2, 93 differences between them of over 0.3 eV (5.1 on average) were 15% off, and 95% had the right sign. So rev-vdW-DF2 missed our pass mark (0.5 eV and 15%). For 3 that burn two precursors' ligands, the mean absolute error was 5.53 eV (8.9% of the mean size) in rev-vdW-DF2, 4.46 (7.1%) in r²SCAN+rVV10, 5.67 (9.1%) in optB88-vdW and 4.88 (7.8%) in RPBE. So rev-vdW-DF2 missed our pass mark (the same).", "Against 15 barriers of small molecules on Ru, Rh, Ir and NiAl, derived from measurements (three are those of functionals that match molecular beams, one of them RPBE), the mean absolute error was 0.41 eV (46% of the mean size) in rev-vdW-DF2, 0.50 (55%) in r²SCAN+rVV10, 0.35 (39%) in optB88-vdW and 0.16 (18%) in RPBE. On average rev-vdW-DF2 put the 7 from the gas 0.56 eV (77%) too low, the 5 splittings on the surface 0.29 eV (31%) too low and the 3 recombinations 0.28 eV (22%) too high. In rev-vdW-DF2, 29 differences between them of over 0.2 eV (0.87 on average) were 58% off, and 86% had the right sign. So rev-vdW-DF2 missed our pass mark (0.2 eV and 25%, with differences under 50% off and 85% right in sign). RPBE met it. Trends between faces are barely tested. No measured case had a halogen, a precursor or a large ligand, or was on Mo or a silicide.", "Against 9 binding energies of H, O and small molecules on Ru, Rh and Ir, derived from measurements, the mean absolute error was 0.33 eV (29% of the mean size) in rev-vdW-DF2, 0.49 (43%) in r²SCAN+rVV10, 0.33 (29%) in optB88-vdW and 0.29 (25%) in RPBE. In rev-vdW-DF2, all of them were too strong. RPBE's error is mostly that of NH₃ and two alkanes, which it binds too weakly or not at all. In rev-vdW-DF2, 7 differences between them of over 0.2 eV (0.61 on average) were 25% off, and 100% had the right sign. So rev-vdW-DF2 missed our pass mark (0.2 eV and 25%, with differences under 50% off and 85% right in sign). Trends between faces are barely tested. No measured case had a halogen, a precursor or a large ligand, or was on Mo or a compound."], "this_network": {"fragments": 72, "steps": {"with a saddle": 84, "with no saddle on their lowest proposed path": 2, "with an estimated top": 3, "dropped, since a fragment of theirs falls apart by itself": 1}, "layers": 13}, "how_steps_are_given": "Each functional's list is the reaction energy and the barrier (electronic, in eV), and log10 of the rate constant per second at 200, 300 and 400 °C. All are for the bare face, and count from reactants that lie apart, so crowding changes them. A rate is the constant times each reactant's coverage, and a landing's is for one site at its dose's pressure. The bonds and the prefactor are rev-vdW-DF2's, and the prefactor goes with the electronic barrier at 300 °C. The lists of fastest steps rank only scissions, chosen transfers and desorption, and not additions or most other reverse steps, which may be faster.", "cycle": {"simulation": "rev-vdW-DF2's at 325 °C", "outcome": "self-limited growth, off the film's composition, with solid C favoured", "its last cycle's balance for each Mo atom, to two figures, without traces but with side reactions, which an endless supply of gas can make huge": "Mo(C6H6)2(g) + 26 Si2Cl6(g) + 4.9 H2(g) → 0.99 MoSi2(s) + 1.5 C6H6(g) + 25 SiCl4(g) + 26 SiCl2(g) + 1.3 C2H4(g) + 0.2 CH4(g) + 6.5 HCl(g)", "route": "One closed route along that cycle's net flows, for one unit of MoSi2. Others run beside it, so its net reaction needn't be the balance. On balance this route takes up no H2.", "net": {"reaction": "Mo(C6H6)2(g) + 4 Si2Cl6(g) → MoSi2(s) + 2 C6H6(g) + 6 SiCl4(g)", "electronic energy, and free energy at 200, 300 and 400 °C with each gas at 1 bar, in eV": {"rev-vdW-DF2": [-3.24, -5.02, -5.36, -5.69], "r²SCAN+rVV10": [-3.56, -5.35, -5.69, -6.02], "optB88-vdW": [-2.85, -4.63, -4.97, -5.31], "RPBE": [-3.68, -5.47, -5.81, -6.14]}, "agreement": "The functionals agree on the sign at 300 °C, where they differ by up to 0.84 eV, or 15% of its mean size.", "by_other_methods": {"about": "Enthalpy at 298 K, partly from measurement. The gases and the solid's free atoms are in each method, in Gaussians, with rev-vdW-DF2's vibrations. The atoms condense by their elements' measured enthalpies of sublimation (CRC Handbook, 2000), and a compound forms from its elements in rev-vdW-DF2. It has no spin–orbit coupling, whose lowering of a heavy atom would put deposition further downhill. No rate or simulation uses it. Against the tabulated enthalpies of 12 reductions of gaseous halides and oxides by H₂, the mean absolute error was 0.46 eV (20% of the mean size) in ωB97M-V, 0.55 (23%) in ωB97M(2) and 0.35 (15%) in CCSD(T). So ωB97M-V missed our pass mark (0.5 eV and 15%). On the 26 reactions by which the slabs' methods were checked, the mean absolute error was 0.72 eV (21% of the mean size) in ωB97M-V, 0.85 (25%) in ωB97M(2) and 0.32 (9.4%) in CCSD(T). On the 3 that burn ligands, the mean absolute error was 1.68 eV (2.7% of the mean size) in ωB97M-V, 1.68 (2.7%) in ωB97M(2) and 0.32 (2.1%) in CCSD(T) (on the 1 that gave a value). No scored case had Rh or Ir.", "enthalpy_at_25_°C_eV": {"CCSD(T)": -4.04, "ωB97M-V": -4.4, "ωB97M(2)": -3.61}}}, "doses": [{"dose": "Mo(C6H6)2", "sum": "Mo(C6H6)2(g) + 2 Si* → MoSi2(s) + 2 cyclo[CCCHCHCHCH]* + 2 H2(g)", "steps": [{"step": "Mo(C6H6)2(g) → Mo(C6H6)2*", "rev-vdW-DF2": [-0.96, 0.0, 3.7, 3.7, 3.6], "r²SCAN+rVV10": [-1.09, 0.0, 3.7, 3.7, 3.6], "optB88-vdW": [-1.08, 0.0, 3.7, 3.7, 3.6], "RPBE": [-0.01, 0.0, -0.4, -0.1, 0.1]}, {"step": "Mo(C6H6)2* → Mo(cyclo[CCHCHCHCHCH])(C6H6)* + H*", "rev-vdW-DF2": [-1.42, 0.62, 6.7, 7.7, 8.4], "r²SCAN+rVV10": [-1.4, 0.68, 6.1, 7.2, 7.9], "optB88-vdW": [-1.35, 0.7, 5.9, 7.0, 7.8], "RPBE": [-0.58, 1.02, 2.5, 4.2, 5.4], "bonds_at_the_saddle": "C–H 1.49 Å", "log10_prefactor": 13.2}, {"step": "Mo(cyclo[CCHCHCHCHCH])(C6H6)* → Mo(C6H6)* + cyclo[CCHCHCHCHCH]*", "rev-vdW-DF2": [-0.59, 0.44, 8.1, 8.9, 9.5], "r²SCAN+rVV10": [-0.62, 0.37, 8.8, 9.5, 10.0], "optB88-vdW": [-0.45, 0.43, 8.2, 8.9, 9.5], "RPBE": [-0.43, 0.3, 9.5, 10.1, 10.5], "bonds_at_the_saddle": "Mo–C 3.04 Å", "log10_prefactor": 12.7}, {"step": "Mo(C6H6)* → Mo(cyclo[CCHCHCHCHCH])* + H*", "rev-vdW-DF2": [0.54, 1.67, -3.7, -0.9, 1.1], "r²SCAN+rVV10": [0.52, 1.75, -4.6, -1.6, 0.5], "optB88-vdW": [0.63, 1.75, -4.6, -1.6, 0.5], "RPBE": [0.8, 1.85, -5.6, -2.5, -0.2], "bonds_at_the_saddle": "C–H 1.77 Å", "log10_prefactor": 13.8}, {"step": "Mo(cyclo[CCHCHCHCHCH])* → Mo* + cyclo[CCHCHCHCHCH]*", "note": "Its lowest proposed path had no saddle. Any further barrier is the height of a pose on that path over the lowest one.", "rev-vdW-DF2": [1.49, 1.56, -2.1, 0.9, 3.1], "r²SCAN+rVV10": [1.64, 1.7, -3.5, -0.2, 2.1], "optB88-vdW": [1.39, 1.39, -0.6, 2.0, 3.9], "RPBE": [1.49, 1.49, -1.6, 1.2, 3.2], "log10_prefactor": 14.7}, {"step": "cyclo[CCHCHCHCHCH]* → cyclo[CCCHCHCHCH]* + H*", "times": "2", "rev-vdW-DF2": [0.37, 0.78, 6.4, 7.7, 8.5], "r²SCAN+rVV10": [0.4, 0.85, 5.7, 7.1, 8.0], "optB88-vdW": [0.41, 0.81, 6.1, 7.4, 8.3], "RPBE": [0.28, 0.66, 7.7, 8.8, 9.5], "bonds_at_the_saddle": "C–H 1.62 Å", "log10_prefactor": 14.5}, {"step": "2 H* → H2*", "times": "2", "rev-vdW-DF2": [-0.2, 0.04, 13.0, 13.1, 13.1], "r²SCAN+rVV10": [-0.16, 0.1, 13.0, 13.1, 13.1], "optB88-vdW": [-0.27, 0.0, 13.0, 13.1, 13.1], "RPBE": [-0.3, 0.0, 13.0, 13.1, 13.1], "bonds_at_the_saddle": "H–H 1.39 Å", "log10_prefactor": 13.4}, {"step": "H2* → H2(g)", "times": "2", "rev-vdW-DF2": [0.38, 0.38, 11.6, 12.2, 12.5], "r²SCAN+rVV10": [0.45, 0.45, 10.9, 11.5, 12.0], "optB88-vdW": [0.32, 0.32, 12.2, 12.6, 12.9], "RPBE": [0.16, 0.16, 13.0, 13.1, 13.1], "log10_prefactor": 15.5}, {"step": "Mo* → Mo(s)", "reaction_energy_eV": {"rev-vdW-DF2": -1.19, "r²SCAN+rVV10": -1.27, "optB88-vdW": -1.19, "RPBE": -1.09}}, {"step": "1/2 Mo(s) + Si* → 1/2 MoSi2(s)", "times": "2", "reaction_energy_eV": {"rev-vdW-DF2": -0.33, "r²SCAN+rVV10": -0.4, "optB88-vdW": -0.3, "RPBE": -0.4}}]}, {"dose": "Si2Cl6", "sum": "4 Si2Cl6(g) → 6 SiCl4(g) + 2 Si*", "steps": [{"step": "Si2Cl6(g) → Si2Cl6*", "times": "4", "rev-vdW-DF2": [-0.66, 0.0, 4.7, 4.7, 4.6], "r²SCAN+rVV10": [-0.71, 0.0, 4.7, 4.7, 4.6], "optB88-vdW": [-0.74, 0.0, 4.7, 4.7, 4.6], "RPBE": [0.93, 0.93, -10.2, -8.2, -6.8]}, {"step": "Si2Cl6* → 2 SiCl3*", "times": "4", "note": "Its top isn't a converged saddle, but is held where a learned potential's was.", "rev-vdW-DF2": [-2.06, 0.08, 12.7, 12.8, 12.9], "r²SCAN+rVV10": [-1.88, 0.56, 7.5, 8.5, 9.2], "optB88-vdW": [-2.0, 0.24, 10.9, 11.3, 11.6], "RPBE": [-2.04, 0.69, 6.2, 7.4, 8.3], "log10_prefactor": 13.5}, {"step": "SiCl3* → SiCl2* + Cl*", "times": "2", "rev-vdW-DF2": [0.09, 0.33, 9.5, 10.1, 10.6], "r²SCAN+rVV10": [0.09, 0.42, 8.7, 9.4, 10.0], "optB88-vdW": [0.14, 0.35, 9.3, 10.0, 10.4], "RPBE": [0.15, 0.45, 8.3, 9.2, 9.7], "bonds_at_the_saddle": "Si–Cl 3.01 Å", "log10_prefactor": 13.1}, {"step": "SiCl2* → SiCl* + Cl*", "times": "2", "rev-vdW-DF2": [0.01, 0.42, 8.3, 9.1, 9.6], "r²SCAN+rVV10": [-0.02, 0.46, 7.8, 8.7, 9.3], "optB88-vdW": [0.05, 0.44, 8.1, 8.9, 9.5], "RPBE": [-0.03, 0.31, 9.5, 10.0, 10.4], "bonds_at_the_saddle": "Cl–Si 2.25 Å", "log10_prefactor": 12.7}, {"step": "SiCl* → Cl* + Si*", "times": "2", "rev-vdW-DF2": [-0.14, 0.24, 10.0, 10.4, 10.7], "r²SCAN+rVV10": [-0.07, 0.36, 8.7, 9.3, 9.8], "optB88-vdW": [-0.07, 0.27, 9.6, 10.1, 10.5], "RPBE": [0.12, 0.39, 8.4, 9.1, 9.6], "bonds_at_the_saddle": "Si–Cl 2.30 Å", "log10_prefactor": 12.5}, {"step": "SiCl3* + Cl* → SiCl4*", "times": "6", "note": "Its top is the highest of several saddles.", "rev-vdW-DF2": [1.21, 1.47, -3.3, -0.5, 1.4], "r²SCAN+rVV10": [1.04, 1.39, -2.5, 0.1, 2.0], "optB88-vdW": [1.14, 1.47, -3.3, -0.5, 1.4], "RPBE": [0.78, 1.41, -2.6, 0.0, 1.9], "bonds_at_the_saddle": "Si–Cl 2.14 Å", "log10_prefactor": 12.4}, {"step": "SiCl4* → SiCl4(g)", "times": "6", "rev-vdW-DF2": [0.43, 0.43, 11.7, 12.3, 12.7], "r²SCAN+rVV10": [0.47, 0.47, 11.3, 11.9, 12.4], "optB88-vdW": [0.54, 0.54, 10.6, 11.3, 11.9], "RPBE": [-0.3, 0.0, 13.0, 13.1, 13.1], "log10_prefactor": 16.1}]}, {"dose": "H2", "sum": "2 cyclo[CCCHCHCHCH]* + 2 H2(g) → 2 C6H6(g)", "steps": [{"step": "H2(g) → H2*", "times": "2", "rev-vdW-DF2": [-0.38, 0.0, 5.8, 5.7, 5.7], "r²SCAN+rVV10": [-0.45, 0.0, 5.8, 5.7, 5.7], "optB88-vdW": [-0.32, 0.0, 5.8, 5.7, 5.7], "RPBE": [-0.16, 0.0, 4.8, 4.7, 4.7]}, {"step": "H2* → 2 H*", "times": "2", "rev-vdW-DF2": [0.2, 0.24, 10.7, 11.1, 11.3], "r²SCAN+rVV10": [0.16, 0.26, 11.1, 11.4, 11.6], "optB88-vdW": [0.27, 0.27, 9.9, 10.4, 10.7], "RPBE": [0.3, 0.3, 9.7, 10.2, 10.6], "bonds_at_the_saddle": "H–H 1.39 Å", "log10_prefactor": 13.2}, {"step": "cyclo[CCCHCHCHCH]* + H* → cyclo[CCHCHCHCHCH]*", "times": "2", "rev-vdW-DF2": [-0.37, 0.4, 9.1, 9.9, 10.4], "r²SCAN+rVV10": [-0.4, 0.45, 8.7, 9.5, 10.1], "optB88-vdW": [-0.41, 0.4, 9.2, 9.9, 10.4], "RPBE": [-0.28, 0.38, 9.4, 10.1, 10.6], "bonds_at_the_saddle": "C–H 1.62 Å", "log10_prefactor": 13.4}, {"step": "cyclo[CCHCHCHCHCH]* + H* → C6H6*", "times": "2", "rev-vdW-DF2": [-0.2, 0.81, 5.2, 6.7, 7.8], "r²SCAN+rVV10": [-0.2, 0.91, 4.2, 5.9, 7.1], "optB88-vdW": [-0.38, 0.71, 6.2, 7.6, 8.5], "RPBE": [-0.76, 0.3, 10.6, 11.2, 11.6], "bonds_at_the_saddle": "C–H 1.73 Å", "log10_prefactor": 13.8}, {"step": "C6H6* → C6H6(g)", "times": "2", "rev-vdW-DF2": [0.53, 0.53, 10.2, 11.0, 11.5], "r²SCAN+rVV10": [0.58, 0.58, 9.6, 10.5, 11.1], "optB88-vdW": [0.62, 0.62, 9.2, 10.2, 10.8], "RPBE": [-0.25, 0.0, 13.0, 13.1, 13.1], "log10_prefactor": 15.6}]}]}, "competing_reactions": {"fastest_steps_of_each_reactant_and_ligand": {"Mo(C6H6)2*": [{"step": "Mo(C6H6)2* → Mo(C6H6)2(g)", "rev-vdW-DF2": [0.96, 0.96, 7.0, 8.5, 9.6], "r²SCAN+rVV10": [1.09, 1.09, 5.6, 7.4, 8.6], "optB88-vdW": [1.08, 1.08, 5.7, 7.5, 8.7], "RPBE": [0.01, 0.01, 13.0, 13.1, 13.1], "log10_prefactor": 17.0}, {"step": "Mo(C6H6)2* → Mo(cyclo[CCHCHCHCHCH])(C6H6)* + H*", "values": "as above"}, {"step": "Mo(C6H6)2* → Mo(C6H6)* + C6H6*", "note": "Its top isn't a converged saddle, but is held where a learned potential's was.", "rev-vdW-DF2": [-2.21, -9.8, -5.6, -2.7], "r²SCAN+rVV10": [-2.22, 2.35, -10.8, -6.5, -3.5], "optB88-vdW": [-2.18, 2.22, -9.4, -5.3, -2.5], "RPBE": [-1.77, 2.04, -7.5, -3.8, -1.2], "log10_prefactor": 14.2}], "Si2Cl6*": [{"step": "Si2Cl6* → 2 SiCl3*", "values": "as above"}, {"step": "Si2Cl6* → SiCl2SiCl3* + Cl*", "note": "Its top is the highest of several saddles.", "rev-vdW-DF2": [-1.39, 0.02, 11.9, 12.0, 12.0], "r²SCAN+rVV10": [-1.23, 0.07, 11.5, 11.6, 11.7], "optB88-vdW": [-1.33, 0.05, 11.6, 11.7, 11.8], "RPBE": [-1.27, 0.13, 10.8, 11.1, 11.2], "bonds_at_the_saddle": "Si–Cl 2.13 Å", "log10_prefactor": 12.2}, {"step": "Si2Cl6* → Si2Cl6(g)", "rev-vdW-DF2": [0.66, 0.66, 10.9, 11.9, 12.6], "r²SCAN+rVV10": [0.71, 0.71, 10.4, 11.5, 12.3], "optB88-vdW": [0.74, 0.74, 10.0, 11.2, 12.0], "RPBE": [-0.93, 0.0, 13.0, 13.1, 13.1], "log10_prefactor": 17.7}], "H2*": [{"step": "H2* → H2(g)", "values": "as above"}, {"step": "H2* → 2 H*", "values": "as above"}], "C6H6*": [{"step": "C6H6* → C6H6(g)", "values": "as above"}, {"step": "C6H6* → cyclo[CCHCHCHCHCH]* + H*", "rev-vdW-DF2": [0.2, 1.01, 3.0, 4.6, 5.7], "r²SCAN+rVV10": [0.2, 1.11, 1.9, 3.7, 5.0], "optB88-vdW": [0.38, 1.09, 2.1, 3.8, 5.1], "RPBE": [0.76, 1.06, 2.4, 4.1, 5.3], "bonds_at_the_saddle": "C–H 1.73 Å", "log10_prefactor": 13.5}]}, "the_precursor_alone": {"about": "One dose and purge of the precursor on the clean face at 400 °C, in rev-vdW-DF2's simulation.", "gases_given_off_less_taken_up_per_nm2": {"H2(g)": 5.5, "Mo(C6H6)2(g)": -1.5, "C2H2(g)": 0.055}, "left_on_each_nm2": {"C2*": 3.8, "cyclo[CCCHCHCHCH]*": 1.7}, "one_of_its_routes": "Mo(C6H6)2(g) → Mo(s) + 2 cyclo[CCCHCHCHCH]* + 2 H2(g)", "steps": [{"step": "Mo(C6H6)2(g) → Mo(C6H6)2*", "values": "as above"}, {"step": "Mo(C6H6)2* → Mo(cyclo[CCHCHCHCHCH])(C6H6)* + H*", "values": "as above"}, {"step": "Mo(cyclo[CCHCHCHCHCH])(C6H6)* → Mo(C6H6)* + cyclo[CCHCHCHCHCH]*", "values": "as above"}, {"step": "Mo(C6H6)* → Mo(cyclo[CCHCHCHCHCH])* + H*", "values": "as above"}, {"step": "Mo(cyclo[CCHCHCHCHCH])* → Mo* + cyclo[CCHCHCHCHCH]*", "values": "as above"}, {"step": "cyclo[CCHCHCHCHCH]* → cyclo[CCCHCHCHCH]* + H*", "times": "2", "values": "as above"}, {"step": "2 H* → H2*", "times": "2", "values": "as above"}, {"step": "H2* → H2(g)", "times": "2", "values": "as above"}, {"step": "Mo* → Mo(s)", "values": "as above"}]}, "by_thermodynamics": {"about": "Each reactant's most favourable overall reaction by itself or with the film, whatever its rate, among the calculated solids and this network's gases, by rev-vdW-DF2's free energy at 300 °C.", "Mo(C6H6)2": {"reaction": "69/4 Mo3Si(s) + Mo(C6H6)2(g) → 23/4 Mo5Si3(s) + 12 Mo2C(s) + 6 H2(g)", "electronic energy, and free energy at 200, 300 and 400 °C with each gas at 1 bar, in eV": {"rev-vdW-DF2": [-4.71, -9.29, -9.92, -10.58], "r²SCAN+rVV10": [-2.77, -7.35, -7.99, -8.64], "optB88-vdW": [-4.64, -9.22, -9.86, -10.52], "RPBE": [-1.45, -6.02, -6.66, -7.32]}, "agreement": "The functionals agree on the sign at 300 °C, where they differ by up to 3.26 eV, or 38% of its mean size."}, "Si2Cl6": {"reaction": "5/8 Mo3Si(s) + Si2Cl6(g) → 3/8 Mo5Si3(s) + 3/2 SiCl4(g)", "electronic energy, and free energy at 200, 300 and 400 °C with each gas at 1 bar, in eV": {"rev-vdW-DF2": [-0.46, -0.73, -0.78, -0.82], "r²SCAN+rVV10": [-0.54, -0.81, -0.86, -0.91], "optB88-vdW": [-0.35, -0.62, -0.67, -0.72], "RPBE": [-0.49, -0.76, -0.81, -0.86]}, "agreement": "The functionals agree on the sign at 300 °C, where they differ by up to 0.19 eV, or 24% of its mean size."}, "H2": "none"}, "decomposition_in_the_gas": {"method": "Single points in Gaussian bases in our DFT code, on PBE0-D3(BJ) structures, for the single steps that a search with the learned potential OrbMol-v2 found likeliest. Saddles have transition-state theory's rates, and bonds that break without one a ceiling, from rejoining at every collision. The rates are for 10 Pa of the vapour in 100 Pa of N2, and are forward ones alone, so less is lost where the products rejoin. Surfaces, chains and routes of several steps aren't counted, and can be far faster. Against 5 measured rates of silanes' and aluminium alkyls' eliminations at high pressure, the rates were off by a mean factor of 18.1 in ωB97M-V, 19.8 in PBE0-D3(BJ) and 86.0 in r²SCAN-D4. As free-energy barriers, in ωB97M-V, 8 differences between them of over 0.2 eV (0.68 on average) were 29% off, and 100% had the right sign. So ωB97M-V missed our pass mark (tenfold, with differences under 50% off and 85% right in sign). No transition metal's rate was checked, nor the slowing at low pressure. These rates aren't in the simulation.", "Mo(C6H6)2": {"fastest_at_400_°C": "Mo(C6H6)2 → Mo(C6H6) + C6H6", "doubts": ["Some of these results are doubtful; see the notes after them."], "log10 of a ceiling on the calculated channels' forward rate per second at 200, 300 and 400 °C": {"ωB97M-V": [-17.1, -10.8, -6.5], "PBE0-D3(BJ)": [-18.5, -12.0, -7.5], "r²SCAN-D4": [-19.0, -12.4, -7.8], "ωB97M(2)": [-22.4, -15.2, -10.2], "CCSD(T)": [-21.3, -14.3, -9.4]}, "notes_on_the_results": {"doubts": ["ωB97M-V's energy of Mo(C6H6)2 → Mo(C6H6) + C6H6 is 38 kJ/mol below CCSD(T)'s 370 (both electronic), so the main value is unsure."]}}, "Si2Cl6": {"fastest_at_400_°C": "Si2Cl6 → SiCl4 + SiCl2", "log10 of the calculated channels' forward rate per second at 200, 300 and 400 °C": {"ωB97M-V": [-7.2, -3.5, -1.0], "PBE0-D3(BJ)": [-7.7, -3.9, -1.3], "r²SCAN-D4": [-7.7, -4.0, -1.3], "ωB97M(2)": [-8.3, -4.4, -1.7], "CCSD(T)": [-8.8, -4.8, -2.1]}}, "H2": {"fastest_at_400_°C": "H2 → 2 H", "log10 of a ceiling on the calculated channels' forward rate per second at 200, 300 and 400 °C": {"ωB97M-V": [-39.8, -31.6, -25.8], "PBE0-D3(BJ)": [-38.0, -30.1, -24.5], "r²SCAN-D4": [-39.4, -31.3, -25.6], "ωB97M(2)": [-39.8, -31.6, -25.8], "CCSD(T)": [-40.2, -31.9, -26.1]}}}}, "simulated_growth": {"about": "Simulated every 25 °C. Growth is the metal's atoms a nm² in the last cycle, and counts from 0.15. It's unlimited, as in chemical vapour deposition, if it's over 30 or if a dose of the precursor by itself still deposits over a quarter as much after 200 to 1,900 s of it, on the shared steps, which lack any traps or routes that this cycle's add. That deposit may then still be changing, by tenfold or more. What one reactant deposits otherwise is named at about that share, and etching is a net loss of the metal. Such rates assume an endless supply of gas. Self-limited growth needn't be saturated, since the cycle may clear the residues that stop a reactant by itself. A window is where growth is self-limited, the metal's share of the deposit is within 9 at.% of the film's, the precursor doesn't go on depositing with its residues, and no foreign solid is named. One is named only if it's favoured at the end of every dose (in unlimited growth, of the precursor's), among the elements and the incomplete set of compounds, nearly all binary, that were calculated. The face also has to hold over one atom a nm² of each of its foreign elements, even if only in whole ligands, so a solid may be favoured within a window too. Of several, the one that gains most for each of its atoms is named, though another may be more stable. All four functionals put every checked deposition from a halide, a carbonyl or RuO4 too far uphill, by about half of its enthalpy's mean size, so a lack of growth, or etching, may be false even where they agree.", "doubt": "The precursor's carbon has no sink in the model's main runs, so any that stays shuts the face, and limits the growth by assumption. A lack of deposition by the precursor alone, or a window's upper end, is therefore no sign that it's stable. In the other limit, if its carbon can also become graphite with no barrier, which may be too easy, the precursor alone first goes on depositing at 300 °C in rev-vdW-DF2. Only bare C atoms and chains become graphite, so any other fragments can jam the face, and delay that by over 100 K. ", "rev-vdW-DF2": {"outcomes": {"50 to 125 °C": "no growth of Mo3Si", "150 to 200 °C": "no growth of Mo3Si, with solid SiC favoured", "225 °C": "no growth of Mo3Si, with solid C favoured", "250 to 425 °C": "self-limited growth, off the film's composition, with solid C favoured", "450 to 475 °C": "self-limited growth, with solid C favoured", "500 °C": "no growth of Mo3Si, with solid C favoured", "525 to 575 °C": "etching", "600 to 650 °C": "etching; a dose converts or removes nearly all of the main solid within reach, so the amounts may depend on that assumed depth"}, "°C": [100, 150, 200, 250, 300, 350, 400], "Mo in a cycle": [0, 0, 0.018, 0.29, 0.51, 0.88, 1.2], "Si in a cycle": [0, 0, 0.035, 0.57, 1.0, 1.7, 1.9], "Mo from the precursor alone, with no sink for its carbon": [0, 0, 0, 0.017, 0, 0, 0], "Mo from the precursor alone, if its residues can form solids, and its carbon graphite, with no barrier": [0, 0, 0, 0.017, 0.43, 2.1, 16], "still_changing_in_the_last_cycle": "75 °C", "C left in broken ligands by its first dose": [9.3, 9.3, 9.3, 9.8, 15, 19, 18], "at_225_°C_where_the_cycles_give_no_growth": {"left_on_each_nm2": {"Si*": 5.7, "Mo(C6H6)*": 2.1, "CHCHC*": 0.8}, "most_limiting_step": "Mo(C6H6)* → Mo(cyclo[CCHCHCHCHCH])* + H*, in the dose and purge of Si2Cl6. Its barrier on the bare face is 1.67 eV. Made ten times faster both ways, it raises the growth a few cycles later from 0.099 to 0.41, the most of 24 tried that pile up no residue. Over the last 20 of 200 more cycles the mean growth is 0.26 with that haste, and 0.097 without."}}, "r²SCAN+rVV10": {"outcomes": {"50 to 175 °C": "no growth of Mo3Si", "200 to 250 °C": "no growth of Mo3Si, with solid SiC favoured", "275 to 400 °C": "self-limited growth, off the film's composition, with solid C favoured", "425 to 650 °C": "self-limited growth, off the film's composition"}, "°C": [100, 150, 200, 250, 300, 350, 400], "Mo in a cycle": [0, 0, 0, 0.065, 0.5, 1.1, 1.4], "Si in a cycle": [0, 0, 0, 0.13, 1.0, 2.3, 2.8], "Mo from the precursor alone, with no sink for its carbon": [0, 0, 0, 0.0099, 0, 0, 0], "Mo from the precursor alone, if its residues can form solids, and its carbon graphite, with no barrier": [0, 0, 0, 0.0099, 0, 0.73, 2.7], "C left in broken ligands by its first dose": [9.3, 9.3, 9.3, 9.4, 11, 18, 18], "at_250_°C_where_the_cycles_give_no_growth": {"left_on_each_nm2": {"Si*": 5.8, "Mo(C6H6)*": 1.9, "CHCHC*": 1.2, "Mo(cyclo[CCHCHCHCHCH])*": 0.091}, "most_limiting_step": "Mo(C6H6)* → Mo(cyclo[CCHCHCHCHCH])* + H*, in the dose and purge of Si2Cl6. Its barrier on the bare face is 1.75 eV. Made ten times faster both ways, it raises the growth a few cycles later from 0.064 to 0.19, the most of 25 tried that pile up no residue. Over the last 20 of 200 more cycles the mean growth is 0.099 with that haste, and 0.059 without."}}, "optB88-vdW": {"outcomes": {"50 to 75 °C": "no growth of Mo3Si", "100 °C": "no growth of Mo3Si, with solid C favoured", "125 to 225 °C": "no growth of Mo3Si, with solid SiC favoured", "250 °C": "no growth of Mo3Si, with solid C favoured", "275 to 400 °C": "self-limited growth, off the film's composition, with solid C favoured", "425 to 475 °C": "self-limited growth", "500 to 550 °C": "etching", "575 to 650 °C": "etching; a dose converts or removes nearly all of the main solid within reach, so the amounts may depend on that assumed depth"}, "°C": [100, 150, 200, 250, 300, 350, 400], "Mo in a cycle": [0, 0, 0, 0.11, 0.73, 1.1, 1.4], "Si in a cycle": [0.059, 0, 0.0056, 0.22, 1.3, 1.9, 0.83], "Mo from the precursor alone, with no sink for its carbon": [0, 0, 0, 0.0097, 0, 0, 0], "Mo from the precursor alone, if its residues can form solids, and its carbon graphite, with no barrier": [0, 0, 0, 0.0097, 0.069, 1.3, 4.4], "C left in broken ligands by its first dose": [9.3, 9.3, 9.3, 9.4, 11, 18, 18], "at_250_°C_where_the_cycles_give_no_growth": {"left_on_each_nm2": {"Si*": 5.2, "Mo(C6H6)*": 2.6, "CHCHC*": 0.074}, "most_limiting_step": "Mo(C6H6)* → Mo(cyclo[CCHCHCHCHCH])* + H*, in the dose and purge of Si2Cl6. Its barrier on the bare face is 1.75 eV. Made ten times faster both ways, it raises the growth a few cycles later from 0.11 to 0.7, the most of 23 tried that pile up no residue. Over the last 20 of 200 more cycles the mean growth is 0.65 with that haste, and 0.11 without."}}, "RPBE": {"outcomes": {"50 to 650 °C": "no growth of Mo3Si"}, "°C": [100, 150, 200, 250, 300, 350, 400], "Mo in a cycle": [0, 0, 0, 0, 0, 0, 0], "Si in a cycle": [0, 0, 0, 0, 0, 0, 0], "Mo from the precursor alone, with no sink for its carbon": [0, 0, 0, 0, 0, 0, 0], "Mo from the precursor alone, if its residues can form solids, and its carbon graphite, with no barrier": [0, 0, 0, 0, 0, 0, 0], "C left in broken ligands by its first dose": [0, 0, 0, 0, 0, 0, 0], "at_400_°C_where_the_cycles_give_no_growth": {"left_on_each_nm2": {}, "most_limiting_step": "Mo(C6H6)2* → Mo(cyclo[CCHCHCHCHCH])(C6H6)* + H*, in the dose and purge of Mo(C6H6)2. Its barrier on the bare face is 1.02 eV. Made ten times faster both ways, it raises the growth a few cycles later from 7.1e-07 to 5.6e-06, the most of 26 tried that pile up no residue. Over the last 20 of 200 more cycles the mean growth is 5.6e-06 with that haste, and 7.1e-07 without."}}, "rev-vdW-DF2, if every adsorbate crowds every other": {"50 °C": "no growth of Mo3Si", "75 to 225 °C": "no growth of Mo3Si, with solid MoC favoured", "250 to 275 °C": "self-limited growth, off the film's composition, with solid C favoured", "300 to 325 °C": "self-limited growth, with solid C favoured", "350 to 500 °C": "self-limited growth, off the film's composition, with solid C favoured", "525 to 650 °C": "self-limited growth, off the film's composition"}, "rev-vdW-DF2, if a metal atom can join or leave the film with one halogen, as at a kink": {"50 to 125 °C": "no growth of Mo3Si", "150 to 200 °C": "no growth of Mo3Si, with solid SiC favoured", "225 °C": "no growth of Mo3Si, with solid C favoured", "250 to 425 °C": "self-limited growth, off the film's composition, with solid C favoured", "450 to 475 °C": "self-limited growth, with solid C favoured", "500 °C": "no growth of Mo3Si, with solid C favoured", "525 to 575 °C": "etching", "600 to 650 °C": "etching; a dose converts or removes nearly all of the main solid within reach, so the amounts may depend on that assumed depth"}}, "one_simulated_cycle": {"about": "Cycle 9 of rev-vdW-DF2's simulation at 325 °C, on each nm². Only the largest amounts are given.", "doses": [{"dose": "Mo(C6H6)2", "gases_given_off_less_taken_up": {"H2(g)": 1.5, "Mo(C6H6)2(g)": -0.6}, "left_after_its_purge": {"C2*": 4.2, "Si*": 2.5, "CHCHC*": 1.1, "cyclo[CCCHCHCHCH]*": 0.52}, "change_in_solids": {"MoSi2(s)": 0.19, "Mo5Si3(s)": 0.078}}, {"dose": "Si2Cl6", "gases_given_off_less_taken_up": {"Si2Cl6(g)": -16, "SiCl2(g)": 15, "SiCl4(g)": 15, "HCl(g)": 1.1, "H2(g)": 0.11, "SiHCl3(g)": 0.016}, "left_after_its_purge": {"C2*": 5.1, "Si*": 3.0, "Cl*": 2.7, "CHCHC*": 0.75, "cyclo[CCCHCHCHCH]*": 0.4, "SiCl*": 0.092}, "change_in_solids": {"MoSi2(s)": 0.45, "Mo5Si3(s)": -0.086}}, {"dose": "H2", "gases_given_off_less_taken_up": {"H2(g)": -4.5, "HCl(g)": 2.9, "C6H6(g)": 0.92, "C2H4(g)": 0.76, "CH4(g)": 0.12}, "left_after_its_purge": {"C2*": 3.6, "Si*": 3.1, "CHCHC*": 0.11, "C*": 0.075}, "change_in_solids": {"MoSi2(s)": -0.047}}]}, "simulated_window_up_to_400_°C": {"rev-vdW-DF2": "none", "r²SCAN+rVV10": "none", "optB88-vdW": "none", "RPBE": "none", "agreement": "No functional has one.", "rev-vdW-DF2, if every adsorbate crowds every other": "none", "rev-vdW-DF2, if a metal atom can join or leave the film with one halogen, as at a kink": "none", "self-limited growth, without the window's other conditions": {"rev-vdW-DF2": "250 to 400 °C", "r²SCAN+rVV10": "275 to 400 °C", "optB88-vdW": "275 to 400 °C", "RPBE": "none"}}}